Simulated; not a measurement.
{"formula": "LaCuNb2O7Cl", "space_group": "P4/mmm", "property": "magnetic ground state among collinear orders", "method": {"name": "r²SCAN+U (U = 3 eV on Cu)", "program": "dft", "known_error": "It can choose the wrong order, or give one to a crystal that really has none, and on three antiferromagnets of divalent Cu in our tests, r²SCAN with a U made the strongest coupling 1.3 to 1.9 times the measured one. Its competing phases and elements may have used any of our builds. Put on one zero, their energies agreed within 0.13 meV per atom in nine of ten, but about one magnetic run in fifty ended in another state."}, "notes": ["The moments are spins alone, and a site's is that within a sphere whose radius is about 0.4 of its atom's shortest bond.", "A label such as O2 counts that element's sites, in the structure's order.", "A real form can lie above another if it is made at high pressure or temperature. DFT can also misrank two forms, as r²SCAN puts rutile above anatase, and hcp Co above bcc.", "In our tests on ten oxides and oxychlorides of divalent Cu, the gap in r²SCAN with a U missed measured ones by 0.4 eV on average, and was from 1.0 too narrow to 0.4 too wide."], "caution": "Some of these results are doubtful; see the notes after them.", "structure": {"cell": {"a": 3.864, "c": 11.786}, "sites": [["La", "1a", 0, 0, 0], ["Cu", "1d", 0.5, 0.5, 0.5], ["Nb", "2h", 0.5, 0.5, 0.1934], ["O", "1c", 0.5, 0.5, 0], ["O", "2h", 0.5, 0.5, 0.3441], ["O", "4i", 0, 0.5, 0.1558], ["Cl", "1b", 0, 0, 0.5]], "relaxed_in": "r²SCAN+U (U = 3 eV on Cu)", "starting_structure": "a calculated one from the Materials Project"}, "values": {"magnetic_order": "antiferromagnetic", "kind_of_order_is_decided_in_this_method": true, "net_moment_μB_per_formula_unit": 0.0, "site_moments_μB": {"Cu": [0.67, -0.67], "O2": [0.04, -0.04]}, "list_of_orders": [{"order": "the ground state's order (spins opposed in half of the Cu–Cu pairs at 3.86 Å, all at 5.46 Å and all at 11.79 Å)", "energy_meV_per_magnetic_atom": -21}, {"order": "spins opposed in half of the Cu–Cu pairs at 3.86 Å, all at 5.46 Å and none at 11.79 Å", "energy_meV_per_magnetic_atom": -20}, {"order": "spins opposed in none of the Cu–Cu pairs at 3.86 Å, none at 5.46 Å and all at 11.79 Å", "energy_meV_per_magnetic_atom": -0.6}, {"order": "parallel spins", "energy_meV_per_magnetic_atom": 0}]}, "ground_state": {"method": "r²SCAN+U", "program": "dft", "energy_above_hull_meV_per_atom": 46}, "notes_on_the_results": {"notes": ["By their coarse meshes of k-points, the list's energies can be several meV off.", "Another structure of this formula, one from the Materials Project in space group Pbam, lies 15 meV per atom below the crystal.", "Spins are opposed in half of the Cu–Cu pairs at 3.86 Å and in all at 5.46 Å. The spins form alternating (101) layers, 3.7 Å apart. The pairs that Cl bridges at over 140° are Cu–Cl–Cu at 5.46 Å (180°), all opposed.", "This is the lowest state found from seven collinear starts. The list's distances and energies, per Cu, are from rougher runs with fewer k-points, on the structure relaxed from parallel spins. With the full k-points, and relaxed only where that promised a gain, this state lies 21 meV per Cu below parallel spins. Relaxing this order promised next to no gain, so its structure is the one to which the parallel start relaxed. The list leaves out further states, from +3.1 up.", "The electrons with a U may settle in several states, and this is the lowest that a search found in this cell."]}}